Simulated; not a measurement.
{"formula": "SrGaAlS4", "space_group": "P4/nbm", "property": "band gap", "method": {"name": "HSE06, without phonons or spin–orbit coupling, but for the values that name the coupling", "program": "dft", "known_error": "In our tests on 150 semiconductors to which it gave 1 to 4 eV, HSE06 missed the measured gap by 0.3 eV on average, and was up to about 1 eV too narrow in ionic ones."}, "notes": ["HSE06's band edges were sought on its k-mesh, at points where the ground state's bands lie at or near their edges, and where its own levels pointed to a narrower gap. So a place that symmetry doesn't fix is usually taken from those bands, and is only rough.", "Coordinates of k are in the reciprocal axes of the conventional cell."], "structure": {"origin_choice": 2, "cell": {"a": 7.487, "c": 5.948}, "sites": [["Sr", "2a", 0.25, 0.25, 0], ["Ga", "2d", 0.75, 0.25, 0.5], ["Al", "2c", 0.75, 0.25, 0], ["S", "8m", 0.0873, 0.9127, 0.2445]], "relaxed_in": "r²SCAN", "starting_structure": "a calculated one, made by putting other elements into a structure from the Materials Project or the Crystallography Open Database and relaxing it with the learned potential PET-OMat"}, "values": {"band_gap_eV": 3.74, "gap_type": "indirect", "valence_top_at": "near k = (0.25, 0.25, 0)", "conduction_bottom_at": "Z", "least_direct_gap_eV": 4.11, "least_direct_gap_at": "Z", "band_gap_with_spin_orbit_eV": 3.74}, "ground_state": {"method": "r²SCAN", "program": "dft", "energy_above_hull_meV_per_atom": 21, "band_gap_eV": 3.11, "magnetic_order": "none"}, "notes_on_the_results": {"notes": ["Spin–orbit coupling doesn't change the gap in r²SCAN on this structure, and so is taken not to change HSE06's."]}, "run_times": {"this_property": ["HSE06 single point with band energies (14 atoms, 16 k-points, bands at 2 k-points): 21 s on 16 vCPUs (AMD EPYC).", "r²SCAN+SOC single point with band energies (14 atoms, 36 k-points, with a search for the band edges over many further k-points): 19 s on 16 vCPUs (AMD EPYC).", "Together these used 11 vCPU-minutes.", "Of these, the runs added for a study of the band edges with spin–orbit coupling (methods run: r²SCAN+SOC) used 5.1 vCPU-minutes.", "A calculation may also rest on runs that weren't added for it."]}}